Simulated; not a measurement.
{"material": "amorphous SiO₂/largely crystalline HfO₂ with an oxide layer of 75% Ba and 25% Lu", "family": "dipole layers between amorphous silica and largely crystalline hafnia", "design": {"dopant": "Ba", "codopant": "Lu", "share": 25}, "added_cations_1e14_per_cm2": {"Ba": 5.44, "Lu": 1.81}, "method": "Learned potentials made this structure. NEP89 quenched the two films, and PET-MAD relaxed them, and then, with every mass set to 25 u, melted the middle of the stack at 5000 K, held it at 3200 K for 4.5 ps, cooled it to 1400 K in 9 ps and then to 100 K, and relaxed it. r²SCAN at 500 eV (PAW, Γ point, dipole correction) then relaxed it for up to 12 steps, towards 0.12 eV/Å. Atoms tagged 0 stayed where the potentials put them, and those tagged 2 moved as one body. The undoped stacks' and crystalline oxides' values were calculated beforehand in the DFT code, with the same PAW files. A threshold shift is the vacuum step of a blank, which is the same stack with a layer of HfO₂, less this stack's.", "check_against_measurements": "This method missed its check: for six elements, differences between mean shifts were 0.32 V off, where 0.25 was allowed and predicting no change gives 0.44. That supports a large change's direction, and not its size. The other quantities are unchecked. No measured shift was compared for Ba. No measured shift was compared for Lu.", "limits": "There is no silicon channel, gate metal or fixed charge, and the layer was put at the interface by hand. The potentials have no explicit long-range electrostatics. PET-MAD's energies favour large dipoles more than r²SCAN's do, so it probably exaggerates differences between layers. The slab's free faces can set its gap. The melt's height is fixed by an assumed volume for each oxide, which the added thickness mostly repeats.", "note": "This is one small glass. Its step scatters from glass to glass by 0.6 to 1.2 V, depending on the layer, so only the mean of many is a prediction. A state's shares are as the DFT code divides it among the atoms, and another division would give other shares.", "zero_of_the_shifts": "The blank only adds HfO₂ to HfO₂, which should shift nothing, yet its vacuum step lies 0.26 ± 0.05 V from that of the stack with no layer, for an unknown cause. So the zero of these shifts is unsure by about that much, and those from the blank were mostly more negative than the measured ones.", "threshold_shift_of_all_cells_V": {"mean": -1.091, "standard_error": 0.083, "cells": 128, "mean_from_the_stack_with_no_layer": -0.827}, "r2SCAN": {"vacuum_step_hafnia_less_silica_eV": -0.589, "slab_gap_eV": 3.822, "highest_filled_state_shares": {"O": 0.84, "Si": 0.0, "Hf": 0.01, "Ba": 0.05, "Lu": 0.09}, "lowest_empty_state_shares": {"O": 0.6, "Si": 0.25, "Hf": 0.02, "Ba": 0.12, "Lu": 0.01}, "threshold_shift_V": -0.641, "largest_force_left_eV_per_angstrom": 0.119, "dopants": {"Ba": {"effective_coordination_number": 5.28, "oxygen_bond_angstrom": 2.737, "share_of_its_oxygens_on_Si": 0.54, "share_of_its_oxygens_on_Hf": 0.46}, "Lu": {"effective_coordination_number": 5.25, "oxygen_bond_angstrom": 2.187, "share_of_its_oxygens_on_Si": 0.0, "share_of_its_oxygens_on_Hf": 0.91}}, "Si_O_Si_bridges": 43, "oxygens_on_one_Si": 9, "O_O_bonds": 0}, "structure_from_the_learned_potentials": {"cell_angstrom": [10.5, 10.5, 30.0], "elements": "O Si O O Si Si O O O O O Si O Si O Si O O Si O O O O Si Si O Si O Si O Si O O O Si Si O O Si O O O Si O Si O Si Si Si O O O Si Si O O O Si O O O O O O O Si O O O O O O O O O Hf Hf O O O O O O O O Hf O O O O O O O Hf O O O O O O Hf Hf O O O O Hf O Hf Hf O O O Hf Hf O O O O Hf O O O Hf O Hf O O O Hf Hf Hf O Hf O Hf O Hf Hf Hf Hf O O Hf O O O O O Ba O Ba Ba Lu Ba O Ba Lu O O Ba", "tags": "10000011001001100010110110111100101010111001000100110000111000100000101021221112222212211222121221111221111112211112122111212222222222111122111111111111111111111", "positions_angstrom": [[8.585, 9.218, 9.86], [5.124, 1.172, 6.502], [5.323, 3.706, 8.84], [8.865, 1.651, 6.204], [7.66, 2.62, 6.723], [10.136, 1.412, 7.175], [8.856, 1.385, 10.272], [3.546, 0.64, 10.608], [8.237, 4.099, 6.471], [4.528, 6.225, 8.846], [5.145, 9.814, 14.974], [8.641, 9.618, 8.331], [7.549, 8.554, 5.48], [4.788, 0.878, 14.564], [4.584, 5.055, 12.49], [0.167, 6.698, 8.866], [8.772, 8.165, 7.629], [3.753, 8.69, 9.307], [2.811, 9.983, 9.715], [9.89, 0.076, 8.053], [1.975, 5.342, 12.444], [8.044, 1.816, 12.723], [0.75, 8.021, 8.069], [9.226, 6.363, 11.662], [1.134, 9.504, 12.252], [2.434, 0.303, 8.365], [7.452, 8.686, 10.855], [7.983, 7.501, 11.808], [3.257, 4.433, 11.854], [7.117, 10.075, 11.657], [5.025, 7.752, 8.89], [9.002, 6.321, 5.661], [6.326, 1.846, 10.569], [10.246, 2.674, 8.203], [3.279, 1.209, 12.114], [6.013, 2.256, 9.036], [2.037, 0.338, 12.733], [3.163, 4.462, 7.442], [9.968, 2.428, 9.791], [8.249, 4.688, 17.665], [10.167, 9.678, 12.759], [3.552, 1.296, 6.121], [1.809, 5.321, 7.14], [4.628, 0.83, 12.91], [9.44, 5.14, 6.689], [1.423, 5.681, 8.693], [2.34, 0.419, 6.756], [1.258, 6.559, 13.352], [8.935, 7.883, 6.021], [7.305, 10.165, 7.607], [1.566, 9.444, 10.625], [10.163, 6.587, 13.003], [4.047, 4.688, 8.834], [1.264, 8.144, 6.52], [5.156, 1.198, 8.139], [0.493, 4.634, 6.42], [6.137, 8.076, 10.073], [7.604, 1.147, 11.36], [0.482, 2.997, 10.772], [9.471, 5.82, 8.167], [0.996, 1.225, 6.35], [10.416, 8.448, 5.617], [1.872, 8.053, 12.865], [2.024, 6.709, 6.274], [6.22, 2.295, 6.011], [6.49, 9.203, 6.559], [7.465, 2.416, 8.328], [5.609, 8.139, 7.414], [10.173, 6.876, 10.393], [2.268, 9.375, 6.233], [3.266, 4.419, 10.224], [5.518, 10.246, 5.824], [4.545, 5.098, 24.47], [0.412, 8.642, 20.688], [7.03, 10.347, 22.703], [8.504, 3.348, 24.089], [7.018, 8.36, 18.999], [3.365, 1.469, 20.168], [0.532, 7.396, 18.099], [1.78, 3.344, 22.704], [4.547, 8.596, 24.467], [7.027, 3.348, 22.707], [9.752, 3.356, 22.502], [4.548, 1.597, 24.467], [9.141, 4.095, 15.088], [5.915, 5.098, 22.997], [4.505, 10.349, 22.51], [6.035, 3.232, 18.913], [8.122, 4.695, 20.661], [1.78, 6.844, 22.706], [2.105, 1.592, 24.517], [9.8, 1.6, 24.456], [7.883, 1.494, 17.141], [0.666, 5.095, 22.989], [2.744, 9.522, 16.839], [7.359, 8.599, 24.518], [2.104, 5.092, 24.519], [3.147, 8.996, 20.314], [5.722, 8.545, 20.761], [5.833, 1.512, 20.865], [1.799, 2.343, 19.186], [0.669, 8.593, 22.986], [4.501, 6.85, 22.511], [5.275, 5.128, 20.823], [8.15, 9.969, 19.278], [2.234, 6.69, 19.858], [4.769, 8.576, 16.585], [3.031, 3.926, 19.428], [7.033, 5.063, 19.131], [0.67, 1.594, 22.986], [7.36, 1.596, 24.517], [5.555, 10.277, 18.668], [3.304, 1.255, 15.097], [1.846, 0.821, 16.362], [4.608, 3.237, 20.384], [2.105, 8.596, 24.517], [5.795, 6.631, 18.913], [7.029, 6.847, 22.707], [1.782, 10.345, 22.701], [10.489, 6.82, 20.028], [6.766, 8.408, 17.022], [0.076, 1.372, 15.665], [9.798, 5.1, 24.463], [9.619, 3.461, 20.457], [9.8, 8.596, 24.458], [8.506, 6.846, 24.09], [4.5, 3.353, 22.512], [9.752, 6.848, 22.502], [7.358, 5.097, 24.52], [3.25, 3.343, 24.096], [8.506, 10.346, 24.087], [5.917, 1.597, 22.996], [9.756, 10.348, 22.502], [3.252, 10.344, 24.093], [8.539, 1.832, 20.028], [7.036, 1.266, 18.863], [2.3, 2.46, 17.278], [4.168, 6.99, 20.247], [3.252, 6.843, 24.096], [5.918, 8.598, 22.995], [4.548, 10.37, 20.428], [0.566, 1.818, 20.854], [0.397, 5.049, 20.875], [2.002, 8.703, 18.638], [0.075, 3.342, 18.639], [2.978, 2.824, 12.262], [1.394, 6.229, 14.908], [3.755, 7.696, 18.173], [6.014, 1.83, 14.885], [4.557, 7.68, 13.079], [1.119, 0.221, 18.578], [9.349, 6.445, 16.074], [6.806, 3.938, 13.513], [9.948, 0.055, 20.228], [2.811, 5.445, 17.012], [4.491, 7.049, 15.479], [0.127, 3.041, 13.284], [9.337, 2.963, 16.826], [8.513, 7.055, 19.329], [8.649, 4.898, 11.724], [8.112, 0.166, 14.808]]}, "structure_after_r2SCAN": {"cell_angstrom": [10.5, 10.5, 30.0], "elements": "O Si O O Si Si O O O O O Si O Si O Si O O Si O O O O Si Si O Si O Si O Si O O O Si Si O O Si O O O Si O Si O Si Si Si O O O Si Si O O O Si O O O O O O O Si O O O O O O O O O Hf Hf O O O O O O O O Hf O O O O O O O Hf O O O O O O Hf Hf O O O O Hf O Hf Hf O O O Hf Hf O O O O Hf O O O Hf O Hf O O O Hf Hf Hf O Hf O Hf O Hf Hf Hf Hf O O Hf O O O O O Ba O Ba Ba Lu Ba O Ba Lu O O Ba", "tags": "10000011001001100010110110111100101010111001000100110000111000100000101021221112222212211222121221111221111112211112122111212222222222111122111111111111111111111", "positions_angstrom": [[8.603, 9.208, 9.853], [5.124, 1.172, 6.502], [5.323, 3.706, 8.84], [8.865, 1.651, 6.204], [7.66, 2.62, 6.723], [10.136, 1.412, 7.175], [8.867, 1.374, 10.254], [3.626, 0.646, 10.556], [8.237, 4.099, 6.471], [4.528, 6.225, 8.846], [5.438, 9.868, 14.764], [8.641, 9.618, 8.331], [7.549, 8.554, 5.48], [5.022, 0.931, 14.407], [4.649, 5.062, 12.474], [0.167, 6.698, 8.866], [8.772, 8.165, 7.629], [3.753, 8.69, 9.307], [2.84, 10.003, 9.705], [9.89, 0.076, 8.053], [2.023, 5.316, 12.402], [8.114, 1.838, 12.694], [0.75, 8.021, 8.069], [9.285, 6.393, 11.662], [1.25, 9.536, 12.23], [2.434, 0.303, 8.365], [7.473, 8.69, 10.853], [8.03, 7.524, 11.818], [3.328, 4.428, 11.844], [7.146, 10.082, 11.637], [5.025, 7.752, 8.89], [9.002, 6.321, 5.661], [6.349, 1.85, 10.559], [10.246, 2.674, 8.203], [3.423, 1.221, 12.07], [6.013, 2.256, 9.036], [2.222, 0.309, 12.704], [3.163, 4.462, 7.442], [10.03, 2.36, 9.791], [8.804, 4.954, 17.558], [10.314, 9.762, 12.804], [3.552, 1.296, 6.121], [1.809, 5.321, 7.14], [4.84, 0.908, 12.762], [9.44, 5.14, 6.689], [1.423, 5.681, 8.693], [2.34, 0.419, 6.756], [1.372, 6.588, 13.256], [8.935, 7.883, 6.021], [7.305, 10.165, 7.607], [1.57, 9.515, 10.589], [10.261, 6.643, 12.972], [4.047, 4.688, 8.834], [1.264, 8.144, 6.52], [5.156, 1.198, 8.139], [0.493, 4.634, 6.42], [6.149, 8.07, 10.075], [7.619, 1.159, 11.361], [0.613, 2.863, 10.729], [9.471, 5.82, 8.167], [0.996, 1.225, 6.35], [10.416, 8.448, 5.617], [1.983, 8.059, 12.714], [2.024, 6.709, 6.274], [6.22, 2.295, 6.011], [6.49, 9.203, 6.559], [7.465, 2.416, 8.328], [5.609, 8.139, 7.414], [10.201, 6.918, 10.384], [2.268, 9.375, 6.233], [3.276, 4.419, 10.217], [5.518, 10.246, 5.824], [5.188, 5.399, 24.272], [0.995, 8.92, 20.471], [7.672, 10.648, 22.505], [9.147, 3.648, 23.892], [7.543, 8.712, 18.782], [3.971, 1.776, 20.003], [1.042, 7.577, 17.974], [2.422, 3.645, 22.506], [5.19, 8.897, 24.269], [7.67, 3.649, 22.509], [10.395, 3.657, 22.304], [5.19, 1.898, 24.269], [9.518, 4.197, 14.952], [6.558, 5.399, 22.799], [5.148, 10.65, 22.312], [6.647, 3.562, 18.769], [8.803, 5.06, 20.498], [2.423, 7.145, 22.508], [2.748, 1.893, 24.319], [10.442, 1.9, 24.258], [8.26, 1.821, 16.927], [1.309, 5.396, 22.791], [3.196, 9.628, 16.699], [8.002, 8.899, 24.32], [2.747, 5.393, 24.321], [3.763, 9.258, 20.143], [6.344, 8.858, 20.579], [6.449, 1.799, 20.665], [2.415, 2.632, 18.997], [1.312, 8.894, 22.789], [5.144, 7.15, 22.314], [5.919, 5.425, 20.627], [8.733, 10.284, 19.05], [2.791, 6.979, 19.743], [5.217, 8.674, 16.414], [3.654, 4.211, 19.201], [7.621, 5.428, 19.023], [1.313, 1.894, 22.788], [8.003, 1.897, 24.319], [6.13, 10.547, 18.498], [3.528, 1.263, 14.898], [2.214, 0.926, 16.32], [5.218, 3.537, 20.194], [2.748, 8.896, 24.32], [6.364, 6.969, 18.708], [7.672, 7.148, 22.51], [2.425, 10.646, 22.503], [10.968, 7.082, 19.905], [7.26, 8.702, 16.771], [0.441, 1.494, 15.662], [10.441, 5.4, 24.265], [10.252, 3.769, 20.26], [10.443, 8.897, 24.26], [9.148, 7.146, 23.893], [5.143, 3.654, 22.314], [10.395, 7.149, 22.304], [8.001, 5.398, 24.322], [3.893, 3.644, 23.898], [9.149, 10.647, 23.89], [6.56, 1.898, 22.798], [10.398, 10.649, 22.304], [3.895, 10.644, 23.895], [9.178, 2.17, 19.718], [7.577, 1.575, 18.705], [2.852, 2.594, 17.09], [4.745, 7.276, 20.072], [3.894, 7.144, 23.898], [6.561, 8.899, 22.797], [5.122, 10.659, 20.25], [1.173, 2.118, 20.651], [1.038, 5.329, 20.69], [2.517, 8.871, 18.542], [0.727, 3.698, 18.436], [3.068, 2.82, 12.23], [1.628, 6.397, 14.815], [4.253, 7.862, 18.027], [6.193, 1.908, 14.817], [4.678, 7.691, 12.982], [1.661, 0.448, 18.44], [9.712, 6.688, 15.953], [7.02, 4.018, 13.568], [10.533, 0.348, 20.027], [3.13, 5.635, 16.922], [4.936, 7.109, 15.367], [0.314, 2.85, 13.243], [9.819, 3.187, 16.716], [9.015, 7.372, 19.144], [8.712, 4.932, 11.685], [8.299, 0.231, 14.856]]}, "run_times": ["melt and quench of 2 cells with the learned potential PET-MAD, 64 runs (161 atoms): 1,954 to 5,116 s each on 4 vCPUs (AMD EPYC, Intel Xeon).", "r²SCAN relaxation, 128 runs (161 atoms): 110 to 1,022 s each on 16 vCPUs (AMD EPYC, Intel Xeon).", "HSE06 single point, 4 runs (161 atoms): 421 to 685 s each on 16 vCPUs (AMD EPYC, Intel Xeon)."]}